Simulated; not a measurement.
{"formula": "KDyMo2O8", "space_group": "Pbcn", "property": "relaxed structure and formation energy", "method": {"name": "r²SCAN", "program": "our DFT code", "known_error": "On compounds of trivalent lanthanides with 4f in the core in our tests, it missed measured volumes by 1.5% and five formation enthalpies by 0.1 eV per atom on average. Its competing phases and elements may have used any of our builds. Put on one zero, their energies agreed within 0.13 meV per atom in nine of ten, but about one magnetic run in fifty ended in another state."}, "notes": ["A learned potential took the relaxation's first steps, and DFT finished it. No distortion of lower symmetry was looked for, except any that an order of spins or orbitals brings, so the crystal may be unstable against one.", "The hull is built from a list of measured and predicted phases of these elements, in the same method. Most of those were relaxed by a learned potential and then loosely by DFT, which in a few left the potential's cell as it was.", "A label such as O1 counts that element's sites, in the structure's order.", "The formation energy is relative to bcc K, hcp Dy (taken without spin, though weak 5d moments would lower that metal by about 20 meV per atom in r²SCAN with 4f frozen), bcc Mo and O₂ molecules.", "Dy is calculated as trivalent, with its 4f electrons held in the core, so their moment and levels are left out. Its PAW file is pslibrary's, regenerated with an added f projector that was set by agreement with VASP.", "Holding 4f in the core leaves false steps in formation energy from one lanthanide to the next. In our tests against measurement, and relative to La₂O₃, the sesquioxides in plain r²SCAN are bound too weakly by 0.4 eV for each Pr, 0.25 for Nd and 0.1 for Sm, and too strongly by up to 0.1 for Tb to Er and 0.2 for Tm. Gd's and Lu's, with 4f in the valence, are 0.15 and 0.2 too weak on that scale. The steps are smaller in alloys. The energy above the hull mostly cancels these steps. A frozen 4f shell overstates the lanthanides' contraction. In our r²SCAN tests against measured cells, insulators' volumes were typically 2% too large with Pr or Nd and 1 to 2% too small with Dy to Tm, against 0.5% too large with Y, La or Lu.", "The gap in r²SCAN is usually too narrow, but the 4f levels that are left out, above all Pr's and Tb's, can really lie inside a wide gap, and make the real one narrower still."], "structure": {"cell": {"a": 5.066, "b": 18.485, "c": 7.926}, "sites": [["K", "4c", 0, 0.2263, 0.25], ["Dy", "4c", 0, 0.9957, 0.25], ["Mo", "8d", 0.0204, 0.3992, 0.511], ["O", "8d", 0.107, 0.3128, 0.9829], ["O", "8d", 0.2315, 0.4023, 0.3337], ["O", "8d", 0.2408, 0.4069, 0.6861], ["O", "8d", 0.2506, 0.4654, 0.0029]], "relaxed_in": "r²SCAN", "before_relaxation": {"source": "a measured one from the Crystallography Open Database", "space_group": "Pbcn", "cell": {"a": 5.078, "b": 18.121, "c": 7.943}, "sites": [["K", "4c", 0, 0.2292, 0.25], ["Dy", "4c", 0, 0.9941, 0.25], ["Mo", "8d", 0.0196, 0.3976, 0.5165], ["O", "8d", 0.1101, 0.31, 0.977], ["O", "8d", 0.2291, 0.3983, 0.339], ["O", "8d", 0.2412, 0.4055, 0.6917], ["O", "8d", 0.2489, 0.4655, 0.0049]]}}, "values": {"formation_energy_eV_per_atom": -2.65, "energy_above_hull_meV_per_atom": 0, "band_gap_eV": 3.94, "gap_is_direct": true, "least_direct_gap_eV": 3.94, "density_g_per_cm3": 4.67, "volume_Å3_per_atom": 15.46, "magnetic_order_without_4f_moments": "none", "dimensions_of_bonding": 3, "is_polar": false, "nearest_neighbours_Å": {"Mo–O": 1.72, "Dy–O": 2.29, "K–O": 2.71}, "neighbours": {"K": "8 O (6 at 2.71 to 2.84 and 2 at 3.52 Å) [2 more O at 3.66 Å]", "Dy": "8 O at 2.29 to 2.48 Å [DyO₈ square antiprism]", "Mo": "4 O at 1.72 to 1.84 Å [MoO₄ tetrahedron, angles 104 to 117°]", "O1": "1 Mo at 1.72 Å and 2 K at 2.71 and 2.81 Å", "O2": "1 Mo at 1.77 Å, 1 Dy at 2.30 Å and 1 K at 3.52 Å", "O3": "1 Mo at 1.79 Å, 1 Dy at 2.29 Å and 1 K at 2.84 Å", "O4": "1 Mo at 1.84 Å and 2 Dy at 2.40 and 2.48 Å"}, "shortest_distances_of_other_pairs_Å": {"Dy–Mo": 3.64, "Mo–Mo": 3.74, "K–Mo": 3.81, "Dy–Dy": 3.97}, "lowest_mixture_of_other_formulas": [{"formula": "K2Mo2O7", "space_group": "P-1", "share_of_atoms": 0.458, "formation_energy_eV_per_atom": -2.25, "structure_is_from": "the Materials Project"}, {"formula": "Dy2Mo3O12", "space_group": "C2/c", "share_of_atoms": 0.354, "formation_energy_eV_per_atom": -2.746, "structure_is_from": "the Materials Project"}, {"formula": "Dy2MoO6", "space_group": "C2/c", "share_of_atoms": 0.188, "formation_energy_eV_per_atom": -3.238, "structure_is_from": "the Materials Project"}], "energy_above_that_mixture_meV_per_atom": -39}, "measured": ["Measured at 100 K: a = 5.078 Å, b = 18.121 Å and c = 7.943 Å (Chong et al., Acta Crystallographica E, 2020; COD 2243687). The relaxed volume is 1.6% larger. In the measured cell, the relaxed fractional coordinates put every atom within 0.09 Å of its measured place.", "Measured: volume 15.23 Å³/atom (100 K, diffraction)."], "notes_on_the_results": {"notes": ["Through its 8 O, Dy shares edges with 2 Dy, and corners with 8 Mo. Through its 4 O, Mo shares corners with 4 Dy. That count leaves out K.", "Another structure of this formula, one from the Materials Project in space group P-1, lies 5 meV per atom above the crystal, which counts as a tie, and its volume is about 9% smaller.", "The relaxed crystal is itself among the listed phases, one from the Materials Project, and the Materials Project or the COD lists a sample in its space group.", "No moments survive from a start with parallel spins.", "The band gap is direct, at Γ."]}, "run_times": {"relaxation_and_ground_state": ["The learned potential PET-OMat, first guess at the structure, which DFT may not use (48 atoms): 14 s on 4 vCPUs (AMD EPYC).", "Our DFT code, r²SCAN single point, 2 runs (48 atoms): 21 s (12 k-points, spin-polarised) and 21 s (48 k-points) on 16 vCPUs (AMD EPYC).", "Our DFT code, r²SCAN relaxation (48 atoms, 12 k-points, 6 steps): 28 s on 16 vCPUs (Intel Xeon).", "Our DFT code, r²SCAN single point with band energies, 2 runs (48 atoms, 18 k-points): 22 s (bands at 4 k-points) and 39 s (bands at 36 k-points) on 16 vCPUs (Intel Xeon).", "Together these used 36 vCPU-minutes."]}}